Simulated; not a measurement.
{"formula": "MgHg2Te3", "space_group": "Cc", "property": "point defect", "of": {"defect": "Te vacancy", "site": ["Te", "4a", 0.3723, 0.0841, 0.1258]}, "method": {"name": "DD-RSH-CAM supercell at one k-point, with the atoms held where r²SCAN+rVV10 left them after a search in PBEsol, and corrected for its size", "program": "VASP 6.6.1, with our DFT code for the band gap and the permittivities, and pydefect 0.10.1 for the correction", "known_error": "Seven anion vacancies' levels were 0.2 eV from measured ones on average."}, "notes": ["Only the nearest neighbours are listed, so longer bonds may be left out.", "The remaining notes are on the crystal's structure and ground state.", "The ground state's two gaps alone don't show whether spin–orbit coupling has inverted the bands.", "Without spin–orbit coupling, a narrow gap in r²SCAN+rVV10 of a compound of Sb, Te, Hg or Tl can be too wide as well as too narrow.", "With spin–orbit coupling a gap in r²SCAN+rVV10 is usually too narrow, unless the bands are inverted, so it needn't be nearer the real one than the gap without."], "caution": "Some of these results are doubtful; see the notes after them.", "values": {"host_band_gap_eV": 1.35, "stable_charges": [2, 0], "further_charges_may_be_stable": true, "transition_levels": [{"charges": "+2/0", "above_valence_band_eV": 0.79, "below_conduction_band_eV": 0.56}]}, "structure": {"cell": {"a": 7.952, "b": 13.764, "c": 7.976, "beta": 109.63}, "sites": [["Mg", "4a", 0, 0.0832, 0], ["Hg", "4a", 0.0017, 0.4171, 1.0021], ["Hg", "4a", 0.0029, 0.2491, 0.504], ["Te", "4a", 0.3723, 0.0841, 0.1258], ["Te", "4a", 0.3799, 0.252, 0.6274], ["Te", "4a", 0.3798, 0.4196, 0.1303]], "relaxed_in": "r²SCAN+rVV10", "starting_structure": "a calculated one from the Open Quantum Materials Database"}, "ground_state": {"method": "r²SCAN+rVV10", "program": "our DFT code", "energy_above_hull_meV_per_atom": 13, "magnetic_order": "none"}, "notes_on_the_results": {"notes": ["Charges from +2 to 0 were calculated, in a supercell of 48 atoms whose images lie 12.2 Å apart. There, at one mean-value k-point, away from Γ, VASP relaxed ten defect structures with PBEsol, and then, with r²SCAN+rVV10, the best at each charge that the defect held. A relaxation stops, often at its first step in the second functional, once it is predicted to gain under 4 meV more in the first or 8 meV in the second, and that gain is counted. One that runs out of steps may have up to 50 meV left. The size correction (after Kumagai and Oba) uses a static permittivity taken as 15.0 to 16.0 by axis. In our DFT code's perturbation theory with r²SCAN a polar vibration is too near zero in frequency to fix the permittivity, and that vibration is taken as real and very soft. Of three sites it is on the one that is lowest at a charge of +2, by 0.02 and 0.34 eV in PBEsol. Its other charges were started only there, and on another site its levels may differ.", "VASP then ran DD-RSH-CAM on two of the defect's structures and on the perfect cell, with the atoms held. Those are the states that were stable in r²SCAN or might become so, and the hybrid hasn't tested any other charge. The valence-band top is the perfect cell's highest level, moved by r²SCAN's step from its k-point to the true top, and the gap of 1.3 eV is DD-RSH-CAM's by our DFT code. These values leave out spin–orbit coupling, which narrows the ground state's gap by 0.24 eV. DD-RSH-CAM's share of exact exchange falls from 100% at short range to 11% at long range, which is the inverse of the crystal's electronic permittivity, and is half way between at 0.4 Å.", "As the Fermi level rises through the gap, the defect's charge goes from +2 to 0. (+2/0) lies 0.79 eV above the valence-band top and 0.56 eV below the conduction-band bottom. It takes more than one electron at once (negative U), and there the charge +1 lies 0.54 eV higher by a hydrogen-like estimate. No negative state was found to be stable in the gap.", "Counting from the valence-band top, the study from r²SCAN+rVV10's energies, in HSE06's gap of 1.1 eV, has (+2/0) at 0.47 eV. That puts (+2/0) 0.59 eV below HSE06's conduction-band bottom.", "At a charge of +2, its nearest Mg (at first 2.79 Å away) moves about 0.75 Å outwards, and its 3 nearest Hg (at first 2.83 Å away) move about 0.75 Å outwards. At a charge of 0, one Hg atom nearby moves 1.8 Å towards the site, and then has 1 Mg at 2.81 Å and 1 Te at 3.42 Å.", "No run was made at a negative charge, since the search stops where PBEsol shows no level of the defect's own for more electrons, so such a state isn't ruled out."]}, "run_times": {"this_property": ["Our DFT code, r²SCAN DFPT permittivity and Born charges with their ground state (12 atoms, 96 k-points, further k-points of its own for the field's response): 11 min on 4 vCPUs (Intel Xeon 6975P-C).", "Our DFT code, RPA@r²SCAN dielectric matrix at one q-point with its ground state (12 atoms, 1 k-point, 1,715 empty bands, 150 eV screening cutoff): 43 s on 16 vCPUs (AMD EPYC).", "Our DFT code, DD-RSH-CAM single point (12 atoms, 36 k-points): 2.3 min on 32 vCPUs (AMD EPYC).", "Our DFT code, DD-RSH-CAM's screened stand-in single point with band energies (12 atoms, 36 k-points, bands at 1 k-point): 2.5 min on 32 vCPUs (AMD EPYC).", "Our DFT code, r²SCAN single point, 2 runs (12 atoms): 11 s (3×3×3 k-mesh) and 1.9 min (96 k-points) on 4 vCPUs (AMD EPYC).", "Our DFT code, r²SCAN single point with band energies, 2 runs (12 atoms, 63 k-points): 37 s (bands at 5 k-points) and 87 s (bands at 84 k-points) on 4 vCPUs (Intel Xeon 6975P-C).", "Our DFT code, HSE06 single point with band energies (12 atoms, 36 k-points, bands at 1 k-point): 1.8 min on 32 vCPUs (AMD EPYC).", "Our DFT code, r²SCAN single point with band energies (12 atoms, 60 k-points, bands at 4 k-points): 30 s on 4 vCPUs (AMD EPYC).", "Our DFT code, r²SCAN DFPT Γ-point phonons, permittivity and Born charges with their ground state (12 atoms, 96 k-points, further k-points of its own for the field's response): 4.6 min on 16 vCPUs (AMD EPYC).", "pydefect, finite-size charge corrections, 9 runs: 2 to 3 s each on 4 vCPUs (AMD EPYC), summing to 21 s.", "Its runs, timed or not, include those on the perfect crystal, and the semilocal search for the defect's structures."]}}